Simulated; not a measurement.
{"formula": "HgS", "space_group": "P3_221", "property": "barrier to an ion's migration", "of": {"ion": "S", "charge": -2, "mechanism": "vacancy", "path": "the easiest"}, "method": {"name": "r²SCAN+rVV10 in a supercell, on paths from nudged elastic bands in the learned potential PET-MAD", "program": "The DFT code, with UPET 0.3.1 and ASE 3.30 for the paths", "known_error": "For doubly charged ions in crystals without moments we have compared only four barriers with measurements, which plain r²SCAN missed by 0.1 to 0.3 eV, three of them too low."}, "notes": ["Within one search, any second potential only recalculates the energies, with no atom moved, and its figures aren't given here.", "The values leave out spin–orbit coupling.", "The remaining notes are on the crystal's structure and ground state.", "The gap in r²SCAN+rVV10 is typically 20 to 30% too narrow, by our tests."], "caution": "Some of these results are doubtful; see the notes after them.", "values": {"barrier_eV": null}, "structure": {"cell": {"a": 4.161, "c": 9.534}, "sites": [["Hg", "3a", 0.2768, 0, "2/3"], ["S", "3b", 0.5076, 0, "1/6"]], "relaxed_in": "r²SCAN+rVV10", "starting_structure": "a measured one from the Crystallography Open Database"}, "ground_state": {"method": "r²SCAN+rVV10", "program": "dft", "energy_above_hull_meV_per_atom": 0, "magnetic_order": "none"}, "notes_on_the_results": {"notes": ["No barrier is given, since with the charge of S as a simple ion, the vacancy's supercell has no gap left, so either that isn't its charge or the supercell is too small.", "The search ran in the learned potential PET-MAD, in a supercell of 54 atoms that repeats every 12.0 Å, with the crystal's lattice held. The vacancy is made by removing S²⁻, against a uniform background charge.", "Energies are counted from the vacancy's lowest form, and the potential's values, in the same supercell, are in brackets. Those come from structures that the potential relaxed and DFT didn't. The hop calculated in r²SCAN+rVV10 is one of 4.16 Å along a, with its saddle at 0.50 eV (1.67).", "DFT's steps broke off before they had settled the saddle at 0.50 eV, so that energy is only the last step's, and is no result. The potential's own energies, on structures that it relaxed and DFT didn't, give 1.67 eV in this supercell. Taken as they stand, DFT's give a path along a, or along a like direction in a separate row at 0.50 eV. That figure comes from a run that broke down, so it is no result.", "The potential's own figures are also in doubt, since the top of a hop that may decide the barrier changes from 1.92 to 1.37 eV between supercells of 54 and 324 atoms."]}, "run_times": {"this_property": ["The learned potential PET-MAD, relaxations and nudged elastic bands for a vacancy's hops (53 atoms, at least 5 paths, minima and saddles relaxed again with 323 atoms): 22 min on 16 vCPUs (AMD EPYC).", "The learned potential PET-MAD, finite-difference Hessian to precondition DFT's steps, 2 runs (53 atoms): 46 to 48 s each on 4 vCPUs (AMD EPYC).", "r²SCAN+rVV10 single point, 13 runs (53 atoms, 1 k-point, charged cell): 15 to 63 s each on 4 vCPUs, summing to 10 min.", "Together these used 6.6 vCPU-hours."]}}